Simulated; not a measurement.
{"formula": "PdPtS2", "space_group": "Pmna", "property": "refractive index and optical absorption", "method": {"name": "r²SCAN by independent particles, moved to HSE06's gap, without excitons, local fields, phonons or spin–orbit coupling", "program": "dft", "known_error": "In our tests on 54 crystals with direct gaps over 1.2 eV, it missed the refractive index measured below the gap by 3% on average, while Abbe numbers were about a quarter too high, and absorption near the edge was often only half the measured."}, "notes": ["The onsets share the error of HSE06's gap. In our tests on nine compounds of Pd, Pt or Ir without moments, none an oxide, fluoride or chloride, HSE06 missed the measured gap by 0.3 eV on average, either way.", "The remaining notes are on the crystal's structure and ground state.", "The ground state's two gaps alone don't show whether spin–orbit coupling has inverted the bands."], "caution": "Some of these results are doubtful; see the notes after them.", "values": {"refractive_index_at_long_wavelengths": 3.35, "electronic_permittivity": 11.2, "refractive_index_at_589_nm": 4.07, "refractive_index_at_589_nm_by_polarisation": {"along a": 4.98, "along b": 3.57, "along c": 3.49}, "birefringence_at_long_wavelengths": 0.719, "birefringence_at_589_nm": 1.485, "abbe_number": null, "onset_of_direct_absorption_at_1_per_μm_eV": 1.43, "onset_above_band_gap_eV": 0.17, "onset_of_direct_absorption_at_10_per_μm_eV": 2.25, "direct_absorption_at_589_nm_per_μm": 2.6, "efficiency_of_an_ideal_solar_cell_0.5_μm_thick_by_direct_absorption_percent": 26.7}, "structure": {"cell": {"a": 6.145, "b": 4.956, "c": 4.927}, "sites": [["Pd", "2a", 0, 0, 0], ["Pt", "2c", 0.5, 0.5, 0], ["S", "4g", 0.25, 0.252, 0.25]], "relaxed_in": "r²SCAN", "starting_structure": "a calculated one, made by putting other elements into a structure from the Materials Project or the Crystallography Open Database and relaxing it with the learned potential PET-OMat"}, "ground_state": {"method": "r²SCAN", "program": "dft", "energy_above_hull_meV_per_atom": 2, "magnetic_order": "none"}, "notes_on_the_results": {"notes": ["Every transition is moved up by 1.02 eV, which makes the least direct gap 1.26 eV, as in HSE06. That is also its band gap.", "The transition across r²SCAN's least direct gap, at Γ, is forbidden or nearly so: its Kane energy 2|p|²/m is under 0.01 eV. The first transition at that point whose mean Kane energy is 1 eV or more lies 1.74 eV higher.", "Some polarisation reaches 1 per μm at 1.37 eV, and at 2.24 eV all of them do, a spread of 0.87 eV. By axis, it is first reached at 1.37 eV along a, 1.62 eV along b and 2.24 eV along c.", "Up to 8 eV, the mean ε₂, smoothed, has peaks of 16 at 3.5 eV and 15 at 4.3 eV.", "Light of 589 nm lies above the direct gap, so the index there is the real part of a complex one, which we haven't tested and which can change fast with the wavelength. The mean index rises by 0.5946 from 656 to 486 nm, for an Abbe number of 5.2, which doesn't count, since the crystal absorbs at or near those wavelengths.", "Sunlight (AM1.5G) offers 37.1 mA/cm² above the band gap of 1.26 eV, of which a film 500 nm thick on a mirror, with no reflection at its front, absorbs 30.3. With only the radiative loss of a perfect absorber with that gap, a film's efficiency would be 26.7%. That is as uncertain as the absorption near the edge.", "The shift exceeds the gap that it corrects, so the strength of the absorption near the edge is uncertain. If p, d or f levels of Pt form a band edge, spin–orbit coupling mixes them, which can brighten a weak or forbidden transition, though not one that parity forbids, and can shrink the spread between polarisations.", "Spin–orbit coupling, which is left out, narrows the least direct gap by 0.05 eV, and may move the onsets by as much.", "The remaining notes are on the crystal's structure and ground state.", "In r²SCAN, a gap as narrow as this crystal's is often half the real one, or less."]}, "run_times": {"this_property": ["HSE06 single point with band energies (8 atoms, 108 k-points, bands at 4 k-points): 24 s on 16 vCPUs (AMD EPYC).", "r²SCAN single point with independent-particle optics, 2 runs (8 atoms, 200 k-points): 15 s (1 k-point for the optics, 31 empty bands) and 5.1 min (50 empty bands) on 4 vCPUs (AMD EPYC).", "Together these used 28 vCPU-minutes."]}}